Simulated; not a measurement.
{"formula": "Pt5AuSi", "space_group": "P4/mmm", "property": "Mössbauer parameters", "of": {"nucleus": "197Au"}, "method": {"name": "r²SCAN", "program": "dft", "known_error": "Those of linear gold(I) were 11 to 38% too small, and those of square-planar gold(III) up to 1.9 mm/s off, most of all where the measured one is near zero."}, "notes": ["Spin–orbit coupling is left out, which can move the gradients at and beside Pt and Au. In our tests it moved some heavy elements' by next to nothing, and Bi's in Bi₂Se₃ by over half."], "values": {"sites": {"Au": {"isomer_shift_mm_per_s": null, "quadrupole_splitting_mm_per_s": 0.41, "Vzz_1e21_V_per_m2": 3.88, "asymmetry": 0, "Vzz_axis": "along c"}}}, "structure": {"cell": {"a": 3.921, "c": 7.146}, "sites": [["Pt", "1a", 0, 0, 0], ["Pt", "4i", 0, 0.5, 0.2976], ["Au", "1c", 0.5, 0.5, 0], ["Si", "1b", 0, 0, 0.5]], "relaxed_in": "r²SCAN", "starting_structure": "a calculated one from the Alexandria database"}, "ground_state": {"method": "r²SCAN", "program": "dft", "energy_above_hull_meV_per_atom": 41, "magnetic_order": "none"}, "notes_on_the_results": {"notes": ["The parameters are for atoms at rest. Velocities are for the γ ray of 77.3 keV. The splitting has the sign of eQVzz, for the ground level's tabulated quadrupole moment Q of +547 mb (Stone, IAEA, INDC(NDS)-0833, 2021).", "At Au the isomer shift comes out as −0.23 mm/s.", "By Löwdin's projections in the DFT code, Au's d orbitals hold 9.64 electrons, and dxy + dx²−y² − (dxz + dyz)/2 − dz² is −0.02, with z along the axis of Vzz. These counts move charge from anions to cations, so they compare only between sites with like neighbours, and to about 0.03 electron. A positive imbalance makes Vzz more positive, but uneven p orbitals, which aren't counted, often outweigh it.", "The isomer shift is against a source in Pt, from the density at the nucleus by a straight line that is fitted to the measured shifts of 12 sites. It misses those by nearly a fifth of their range, so the shift isn't given as a value."]}, "run_times": {"this_property": ["r²SCAN single point with electric field gradients (7 atoms, 3,584 k-points): 46 s on 4 vCPUs (Intel Xeon).", "r²SCAN single point with electric field gradients on a coarser k-mesh as a check (7 atoms, 1,690 k-points): 49 s on 4 vCPUs (Intel Xeon).", "r²SCAN single point (7 atoms, 810 k-points): 17 s on 4 vCPUs (AMD EPYC).", "Together these used 7.5 vCPU-minutes."]}}